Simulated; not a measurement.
{"formula": "CeAu2Ge2", "space_group": "C2/m", "property": "a calculation that gave no result", "of": {"calculation": "a sum over the Fermi surface"}, "method": {"name": "a sum over the Fermi surface, for the crystal as relaxed in r²SCAN", "program": "dft"}, "notes": ["The remaining notes are on the crystal's structure and ground state.", "r²SCAN leaves the 4f electron of trivalent Ce at the Fermi level, which can make an insulator a metal. A partly filled 4f shell has several states in r²SCAN, and a calculation can end in one that is up to 0.1 eV per atom above the lowest.", "r²SCAN can give a metal moments that are too large, or that the real one lacks, and can choose the wrong order."], "caution": "The crystal's structure or ground state is in some doubt; see the notes after the results.", "structure": {"cell": {"a": 11.29, "b": 4.457, "c": 4.473, "beta": 113.3}, "sites": [["Ce", "2a", 0, 0, 0], ["Au", "4i", 0.2458, 0, 0.7721], ["Ge", "4i", 0.3823, 0, 0.4115]], "relaxed_in": "r²SCAN", "starting_structure": "a calculated one from the Materials Project"}, "ground_state": {"method": "r²SCAN", "program": "dft", "energy_above_hull_meV_per_atom": 0, "magnetic_order": "antiferromagnetic", "kind_of_order_is_decided_in_this_method": false}, "notes_on_the_results": {"notes": ["It was stopped before it finished.", "The remaining notes are on the crystal's structure and ground state.", "The crystal's relaxation began in space group I4/mmm with 5 atoms in the primitive cell, and didn't keep that symmetry.", "The magnetic order is undecided, since the lowest states are too close to rank with confidence."]}, "run_times": {"this_calculation": ["r²SCAN single point with band energies, with its SCF unconverged, 50 runs (20 atoms, 240 k-points, spin-polarised): from 16 min (bands at 292 k-points) to 87 min (bands at 430 k-points) on 16 vCPUs, summing to 25 h.", "r²SCAN single point with band energies, 21 runs (20 atoms, 240 k-points, spin-polarised): from 50 min to 2.8 h (both of those: bands at 320 k-points) on 32 vCPUs, summing to 27 h.", "BoltzTraP2, band interpolation and Boltzmann transport, 4 runs (20 atoms, 20 bands): from 4 s (106 irreducible k-points) to 25 s (2,146 irreducible k-points) on 4 vCPUs, summing to 44 s.", "Together these used 1276 vCPU-hours."]}}